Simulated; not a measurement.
{"formula": "SrMn6O11", "space_group": "Cmc2_1", "property": "band gap and magnetic moments under pressure", "method": {"name": "r²SCAN+U (U = 1.7 eV on Mn), from cells of slightly less and more volume with the shape and atoms relaxed, at 0 K", "program": "dft", "known_error": "In our tests of r²SCAN on nine mostly stiff crystals without moments, the gap's dE/d ln V was on average 1.0 eV from the measured one and its dE/dP 7 meV per GPa, though a soft crystal's error per GPa can be many times that, and those tests say nothing of a magnet's slopes."}, "notes": ["The remaining notes are on the crystal's structure and ground state.", "In our tests on oxides, the gap in r²SCAN with a U missed measured ones by 0.5 eV on average, and was about as often too wide as too narrow.", "r²SCAN+U can choose the wrong magnetic order, or give one to a crystal that really has none.", "With a U, an order of the d orbitals can distort a crystal far more than it really does."], "caution": "Some of these results are doubtful; see the notes after them.", "values": {"gap_slope_with_pressure_meV_per_GPa": null, "gap_slope_with_log_volume_eV": null, "least_direct_gap_slope_with_log_volume_eV": null, "log_moment_slope_with_log_volume": 0.35, "hydrostatic_bulk_modulus_GPa": 170}, "structure": {"cell": {"a": 5.659, "b": 10.422, "c": 12.959}, "sites": [["Sr", "4a", 0, 0.1594, 0], ["Mn", "4a", 0, 0.0061, 0.2487], ["Mn", "4a", 0, 0.1677, 0.4934], ["Mn", "4a", 0, 0.4892, 0.5986], ["Mn", "4a", 0, 0.4976, 0.3934], ["Mn", "8b", 0.2489, 0.2431, 0.7481], ["O", "4a", 0, 0.1757, 0.6662], ["O", "4a", 0, 0.1875, 0.3312], ["O", "4a", 0, 0.3086, 0.8312], ["O", "4a", 0, 0.3261, 0.1642], ["O", "4a", 0, 0.3477, 0.5073], ["O", "8b", 0.2224, 0.4448, 0.9995], ["O", "8b", 0.239, 0.0864, 0.8251], ["O", "8b", 0.2402, 0.0961, 0.1724]], "relaxed_in": "r²SCAN+U (U = 1.7 eV on Mn)", "starting_structure": "a guess, made by putting other elements into another crystal's structure, and relaxing or resizing it with learned potentials"}, "ground_state": {"method": "r²SCAN+U", "program": "dft", "energy_above_hull_meV_per_atom": 21, "band_gap_eV": 0.56, "magnetic_order": "antiferromagnetic", "kind_of_order_is_decided_in_this_method": false}, "notes_on_the_results": {"notes": ["With 2% less and more volume (steps of 0.02 in ln V), and the shape and atoms relaxed, in the same magnetic order, the pressure changes by +3.56 and −3.23 GPa, which is a bulk modulus of 170 GPa. Each 1% of volume changes a by 0.26%, b by 0.29% and c by 0.45%.", "The r²SCAN+U gap changes by +18 meV when squeezed and by −29 meV when stretched. Those make no single slope. The squeezed side alone gives a dE/d ln V of −0.91 eV and the stretched side −1.43, and neither counts as a result.", "The least direct gap changes by +15 meV when squeezed and by −26 meV when stretched. Those make no single slope. The squeezed side alone gives a dE/d ln V of −0.77 eV and the stretched side −1.32, and neither counts as a result.", "The integral of the spin density's size, which is 1.29 μB per atom, changes by −0.68% when squeezed and by +0.70% when stretched, so d ln m/d ln V is 0.35.", "The remaining notes are on the crystal's structure and ground state.", "The crystal's relaxation began in space group Cmcm with 36 atoms in the primitive cell, and didn't keep that symmetry.", "The magnetic order is undecided, since the runs disagree on how the lowest states rank.", "Against the structure on which the magnetic orders were first compared, the lowest one's relaxation shifts atoms by up to 0.12 Å."]}, "run_times": {"this_property": ["r²SCAN+U relaxation in a fixed cell, 6 runs (36 atoms, 147 k-points, spin-polarised): from 3.1 min (6 steps) to 14 min (7 steps) on 16 vCPUs, summing to 51 min.", "r²SCAN+U single point with band energies, 3 runs (36 atoms, 147 k-points, bands at 73 k-points, spin-polarised): 75 s to 3.4 min each on 16 vCPUs, summing to 7.5 min.", "Together these used 15 vCPU-hours."]}}